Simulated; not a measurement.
{"formula": "Ca2Fe2O5", "space_group": "Pnma", "property": "a calculation that gave no result", "of": {"calculation": "magnetocrystalline anisotropy", "settings": {"functional": "r2SCAN", "self-consistent": false}}, "method": {"name": "magnetocrystalline anisotropy, for the crystal as relaxed in r²SCAN+U (U = 2.5 eV on Fe)", "program": "dft"}, "notes": ["The remaining notes are on the crystal's structure and ground state.", "In our tests on oxides, the gap in r²SCAN with a U missed measured ones by 0.5 eV on average, and was about as often too wide as too narrow.", "r²SCAN+U can choose the wrong magnetic order, or give one to a crystal that really has none."], "structure": {"cell": {"a": 5.449, "b": 14.69, "c": 5.594}, "sites": [["Ca", "8d", 0.0282, 0.1083, 0.4785], ["Fe", "4a", 0, 0, 0], ["Fe", "4c", 0.054, 0.25, 0.9361], ["O", "4c", 0.4002, 0.25, 0.8723], ["O", "8d", 0.0299, 0.6406, 0.9229], ["O", "8d", 0.2285, 0.5179, 0.2714]], "relaxed_in": "r²SCAN+U (U = 2.5 eV on Fe)", "starting_structure": "a measured one from the Crystallography Open Database"}, "ground_state": {"method": "r²SCAN+U", "program": "dft", "energy_above_hull_meV_per_atom": 0, "magnetic_order": "antiferromagnetic"}, "notes_on_the_results": {"notes": ["The anisotropy is not settled, since the spins' response to spin–orbit coupling comes out unstable. An unstable response may be the method's fault, or the calculated collinear order may be no minimum."]}, "run_times": {"this_calculation": ["r²SCAN single point with force-theorem magnetic anisotropy, stopped by an error, 3 runs (36 atoms, 30 k-points, spin-polarised): 95 s to 2.5 min each on 16 vCPUs (AMD EPYC), summing to 5.8 min."]}}